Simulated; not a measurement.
{"formula": "Cs2RbTlO3", "space_group": "C2/m", "property": "spin–orbit splittings at the band edges", "method": {"name": "r²SCAN with spin–orbit coupling", "program": "dft", "known_error": "In our tests on 11 semiconductors with no atom heavier than tellurium, r²SCAN's split-off energies were typically 5% under the measured ones (in Carrier and Wei, arXiv:cond-mat/0403409), while its gaps are usually too narrow, and its spin splittings have had only one test against measurement (Sakano et al., arXiv:1205.3005)."}, "notes": ["The bands, and so the gap, were made self-consistent with spin–orbit coupling, with no atom moved.", "The crystal has an inversion, which with time reversal keeps every level twofold, so no band's spins are split.", "Coordinates of k are in the reciprocal axes of the conventional cell.", "The remaining notes are on the crystal's structure and ground state.", "The gap in r²SCAN+rVV10 is typically 20 to 30% too narrow, by our tests."], "structure": {"cell": {"a": 8.043, "b": 12.088, "c": 7.105, "beta": 101.2}, "sites": [["Cs", "4g", 0, 0.1898, 0], ["Cs", "4i", 0.3695, 0, 0.167], ["Rb", "4h", 0, 0.2477, 0.5], ["Tl", "4i", 0.1874, 0, 0.6421], ["O", "4i", 0.0827, 0, 0.327], ["O", "8j", 0.1911, 0.3521, 0.2436]], "relaxed_in": "r²SCAN+rVV10", "starting_structure": "a calculated one, made by putting other elements into a structure from the Materials Project or the Crystallography Open Database and relaxing it with the learned potential PET-OMat"}, "values": {"r²SCAN_gap_without_the_coupling_eV": 2.12, "r²SCAN_gap_with_the_coupling_eV": 2.11, "valence_top_at": "zone-boundary point k = (0, 1, 0.5)", "conduction_bottom_at": "Γ", "valence_spin_splitting_meV": 0, "valence_spin_splitting_coefficient_α_eV_Å": 0, "conduction_spin_splitting_meV": 0, "conduction_spin_splitting_coefficient_α_eV_Å": 0}, "ground_state": {"method": "r²SCAN+rVV10", "program": "dft", "energy_above_hull_meV_per_atom": 14, "magnetic_order": "none"}, "notes_on_the_results": {"notes": ["Without the coupling, neither edge is a threefold level that lies clear of the other bands, so no split-off energy is given."]}, "run_times": {"this_property": ["r²SCAN single point (14 atoms, 30 k-points): 9 s on 4 vCPUs (AMD EPYC).", "r²SCAN single point (14 atoms, 120 k-points): 8 s on 16 vCPUs (Intel Xeon).", "r²SCAN single point with band energies (14 atoms, 30 k-points, bands at 77 k-points): 11 s on 16 vCPUs (Intel Xeon).", "r²SCAN single point with band energies (14 atoms, 30 k-points, bands at 32 k-points): 20 s on 4 vCPUs (Intel Xeon).", "r²SCAN+SOC single point with band energies (14 atoms, 30 k-points, with a search for the band edges over many further k-points): 28 s on 16 vCPUs (Intel Xeon).", "Together these used 14 vCPU-minutes."]}}